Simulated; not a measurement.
{"series": "CH₃OH splitting across the bonds of amorphous HfSiO₄", "what_changes": "the bond", "about": "These values are gathered from the members' own records, and the series may have further members that aren't given here. A pair of members is compared in the methods that have both. The methods disagree on it if two put it in opposite orders, each by more than any stated margin, and it's otherwise too close to tell if one is within that margin. Signs are counted likewise. A percentage is null where the mean size is within the margin. Agreement between methods doesn't show that they're right.", "quantities": [{"quantity": "the lowest top over the free gas, in eV", "methods_and_checks": ["Plane-wave PAW DFT in VASP 6.6.1, at Γ, in periodic amorphous cells with no surface, which a learned potential quenched or annealed and DFT relaxed. The learned potential PET-MAD searched the bonds, and r²SCAN+rVV10 repeated a few. The other methods are single points at its structures. A molecule H–Y splits across a bond M–X, to give M–Y and X–H. It reacts, with no second one to help it, and energies have no zero-point term. A top is a path's highest saddle, and its barrier counts from the lowest minimum found before it, inside the film. A lowest value is among the few bonds that DFT repeated, and a typical one is a mean over about three near the potential's median. Energies over the free gas include the strain of making room in a cell of fixed volume, which a surface would spare, and which can outweigh the bonds' own energies in a dense film or for a large molecule. At a metal, Y usually ends among several cations, of which M is only one and needn't be the nearest, so a film's different bonds can give much the same products. In a silicate X may have no second Si, so that the reaction there cuts no bridge between two Si. These reactions missed our thin check against measurements: the lowest energies of reaction were about 1.1 eV (530%) too low, the measured ones lay between our lowest and typical ones, and one of three orders was wrong. In small molecules all four functionals put such tops about 0.2 eV (15%) under CCSD(T)'s, so their agreement doesn't bound the error. A typical value is also unsure by about 0.2 eV (11 to 27%), from the choice of bonds. In films with a metal, a harder search moved values by up to 0.4 eV (about half their size), and a large molecule's typical ones by far more."], "members": [{"member": "Hf–O", "r²SCAN+rVV10": -0.7, "r²SCAN": -0.22, "rev-vdW-DF2": -0.35, "PBE0-D3(BJ)": -0.56}, {"member": "Si–O", "note": "Of the 7 bonds studied, the molecule splits at another bond first at 1. M and X stay bonded.", "r²SCAN+rVV10": 0.3, "r²SCAN": 0.75, "rev-vdW-DF2": 0.44, "PBE0-D3(BJ)": 0.39}], "agreement": {"margin": 0.1, "all methods": {"on_each_member's_sign": {"agree": 2, "disagree": 0}, "on_each_pair's_order": {"agree": 1, "disagree": 0}}, "r²SCAN against r²SCAN+rVV10": {"on_each_member's_sign": {"agree": 2, "disagree": 0}, "on_each_pair's_order": {"agree": 1, "disagree": 0}, "mean_difference": 0.465, "mean_absolute_difference_as_percent_of_the_mean_size": 93.0, "mean_absolute_difference_in_changes_between_members_as_percent_of_their_mean_size": 3.0}, "rev-vdW-DF2 against r²SCAN+rVV10": {"on_each_member's_sign": {"agree": 2, "disagree": 0}, "on_each_pair's_order": {"agree": 1, "disagree": 0}, "mean_difference": 0.245, "mean_absolute_difference_as_percent_of_the_mean_size": 49.0, "mean_absolute_difference_in_changes_between_members_as_percent_of_their_mean_size": 21.0}, "PBE0-D3(BJ) against r²SCAN+rVV10": {"on_each_member's_sign": {"agree": 2, "disagree": 0}, "on_each_pair's_order": {"agree": 1, "disagree": 0}, "mean_difference": 0.115, "mean_absolute_difference_as_percent_of_the_mean_size": 23.0, "mean_absolute_difference_in_changes_between_members_as_percent_of_their_mean_size": 5.0}}}, {"quantity": "the barrier at the bond with the lowest top, in eV", "methods_and_checks": ["Plane-wave PAW DFT in VASP 6.6.1, at Γ, in periodic amorphous cells with no surface, which a learned potential quenched or annealed and DFT relaxed. The learned potential PET-MAD searched the bonds, and r²SCAN+rVV10 repeated a few. The other methods are single points at its structures. A molecule H–Y splits across a bond M–X, to give M–Y and X–H. It reacts, with no second one to help it, and energies have no zero-point term. A top is a path's highest saddle, and its barrier counts from the lowest minimum found before it, inside the film. A lowest value is among the few bonds that DFT repeated, and a typical one is a mean over about three near the potential's median. Energies over the free gas include the strain of making room in a cell of fixed volume, which a surface would spare, and which can outweigh the bonds' own energies in a dense film or for a large molecule. At a metal, Y usually ends among several cations, of which M is only one and needn't be the nearest, so a film's different bonds can give much the same products. In a silicate X may have no second Si, so that the reaction there cuts no bridge between two Si. These reactions missed our thin check against measurements: the lowest energies of reaction were about 1.1 eV (530%) too low, the measured ones lay between our lowest and typical ones, and one of three orders was wrong. In small molecules all four functionals put such tops about 0.2 eV (15%) under CCSD(T)'s, so their agreement doesn't bound the error. A typical value is also unsure by about 0.2 eV (11 to 27%), from the choice of bonds. In films with a metal, a harder search moved values by up to 0.4 eV (about half their size), and a large molecule's typical ones by far more."], "members": [{"member": "Hf–O", "r²SCAN+rVV10": 0.35, "r²SCAN": 0.36, "rev-vdW-DF2": 0.34, "PBE0-D3(BJ)": 0.41}, {"member": "Si–O", "note": "Of the 7 bonds studied, the molecule splits at another bond first at 1. M and X stay bonded.", "r²SCAN+rVV10": 1.65, "r²SCAN": 1.61, "rev-vdW-DF2": 1.55, "PBE0-D3(BJ)": 1.58}], "agreement": {"margin": 0.1, "all methods": {"on_each_member's_sign": {"agree": 2, "disagree": 0}, "on_each_pair's_order": {"agree": 1, "disagree": 0}}, "r²SCAN against r²SCAN+rVV10": {"on_each_member's_sign": {"agree": 2, "disagree": 0}, "on_each_pair's_order": {"agree": 1, "disagree": 0}, "mean_difference": -0.015, "mean_absolute_difference_as_percent_of_the_mean_size": 2.5, "mean_absolute_difference_in_changes_between_members_as_percent_of_their_mean_size": 3.8}, "rev-vdW-DF2 against r²SCAN+rVV10": {"on_each_member's_sign": {"agree": 2, "disagree": 0}, "on_each_pair's_order": {"agree": 1, "disagree": 0}, "mean_difference": -0.055, "mean_absolute_difference_as_percent_of_the_mean_size": 5.5, "mean_absolute_difference_in_changes_between_members_as_percent_of_their_mean_size": 6.9}, "PBE0-D3(BJ) against r²SCAN+rVV10": {"on_each_member's_sign": {"agree": 2, "disagree": 0}, "on_each_pair's_order": {"agree": 1, "disagree": 0}, "mean_difference": -0.005, "mean_absolute_difference_as_percent_of_the_mean_size": 6.5, "mean_absolute_difference_in_changes_between_members_as_percent_of_their_mean_size": 10.0}}}, {"quantity": "the lowest energy of reaction, in eV", "methods_and_checks": ["Plane-wave PAW DFT in VASP 6.6.1, at Γ, in periodic amorphous cells with no surface, which a learned potential quenched or annealed and DFT relaxed. The learned potential PET-MAD searched the bonds, and r²SCAN+rVV10 repeated a few. The other methods are single points at its structures. A molecule H–Y splits across a bond M–X, to give M–Y and X–H. It reacts, with no second one to help it, and energies have no zero-point term. A top is a path's highest saddle, and its barrier counts from the lowest minimum found before it, inside the film. A lowest value is among the few bonds that DFT repeated, and a typical one is a mean over about three near the potential's median. Energies over the free gas include the strain of making room in a cell of fixed volume, which a surface would spare, and which can outweigh the bonds' own energies in a dense film or for a large molecule. At a metal, Y usually ends among several cations, of which M is only one and needn't be the nearest, so a film's different bonds can give much the same products. In a silicate X may have no second Si, so that the reaction there cuts no bridge between two Si. These reactions missed our thin check against measurements: the lowest energies of reaction were about 1.1 eV (530%) too low, the measured ones lay between our lowest and typical ones, and one of three orders was wrong. In small molecules all four functionals put such tops about 0.2 eV (15%) under CCSD(T)'s, so their agreement doesn't bound the error. A typical value is also unsure by about 0.2 eV (11 to 27%), from the choice of bonds. In films with a metal, a harder search moved values by up to 0.4 eV (about half their size), and a large molecule's typical ones by far more."], "members": [{"member": "Hf–O", "note": "M and X stay bonded.", "r²SCAN+rVV10": -1.5, "r²SCAN": -1.02, "rev-vdW-DF2": -1.2, "PBE0-D3(BJ)": -1.35}, {"member": "Si–O", "r²SCAN+rVV10": -1.06, "r²SCAN": -0.59, "rev-vdW-DF2": -0.76, "PBE0-D3(BJ)": -0.93}], "agreement": {"margin": 0.1, "all methods": {"on_each_member's_sign": {"agree": 2, "disagree": 0}, "on_each_pair's_order": {"agree": 1, "disagree": 0}}, "r²SCAN against r²SCAN+rVV10": {"on_each_member's_sign": {"agree": 2, "disagree": 0}, "on_each_pair's_order": {"agree": 1, "disagree": 0}, "mean_difference": 0.475, "mean_absolute_difference_as_percent_of_the_mean_size": 37.1, "mean_absolute_difference_in_changes_between_members_as_percent_of_their_mean_size": 2.3}, "rev-vdW-DF2 against r²SCAN+rVV10": {"on_each_member's_sign": {"agree": 2, "disagree": 0}, "on_each_pair's_order": {"agree": 1, "disagree": 0}, "mean_difference": 0.3, "mean_absolute_difference_as_percent_of_the_mean_size": 23.4, "mean_absolute_difference_in_changes_between_members_as_percent_of_their_mean_size": 0.0}, "PBE0-D3(BJ) against r²SCAN+rVV10": {"on_each_member's_sign": {"agree": 2, "disagree": 0}, "on_each_pair's_order": {"agree": 1, "disagree": 0}, "mean_difference": 0.14, "mean_absolute_difference_as_percent_of_the_mean_size": 10.9, "mean_absolute_difference_in_changes_between_members_as_percent_of_their_mean_size": 4.5}}}, {"quantity": "a typical top over the free gas, in eV", "methods_and_checks": ["Plane-wave PAW DFT in VASP 6.6.1, at Γ, in periodic amorphous cells with no surface, which a learned potential quenched or annealed and DFT relaxed. The learned potential PET-MAD searched the bonds, and r²SCAN+rVV10 repeated a few. The other methods are single points at its structures. A molecule H–Y splits across a bond M–X, to give M–Y and X–H. It reacts, with no second one to help it, and energies have no zero-point term. A top is a path's highest saddle, and its barrier counts from the lowest minimum found before it, inside the film. A lowest value is among the few bonds that DFT repeated, and a typical one is a mean over about three near the potential's median. Energies over the free gas include the strain of making room in a cell of fixed volume, which a surface would spare, and which can outweigh the bonds' own energies in a dense film or for a large molecule. At a metal, Y usually ends among several cations, of which M is only one and needn't be the nearest, so a film's different bonds can give much the same products. In a silicate X may have no second Si, so that the reaction there cuts no bridge between two Si. These reactions missed our thin check against measurements: the lowest energies of reaction were about 1.1 eV (530%) too low, the measured ones lay between our lowest and typical ones, and one of three orders was wrong. In small molecules all four functionals put such tops about 0.2 eV (15%) under CCSD(T)'s, so their agreement doesn't bound the error. A typical value is also unsure by about 0.2 eV (11 to 27%), from the choice of bonds. In films with a metal, a harder search moved values by up to 0.4 eV (about half their size), and a large molecule's typical ones by far more."], "members": [{"member": "Hf–O", "note": "It's over 3 bonds. M and X stay bonded at 3 of them.", "r²SCAN+rVV10": 1.35, "r²SCAN": 1.86, "rev-vdW-DF2": 1.55, "PBE0-D3(BJ)": 1.53}, {"member": "Si–O", "note": "It's over 3 bonds. M and X stay bonded at 1 of them. A doubt at one of them: The path's stretches weren't all joined by saddles' own descents, so it may have a further hump. A doubt at one of them: The path's stretches weren't all joined by saddles' own descents, so it may have a further hump.", "r²SCAN+rVV10": 1.77, "r²SCAN": 2.26, "rev-vdW-DF2": 1.95, "PBE0-D3(BJ)": 1.87}], "agreement": {"margin": 0.1, "all methods": {"on_each_member's_sign": {"agree": 2, "disagree": 0}, "on_each_pair's_order": {"agree": 1, "disagree": 0}}, "r²SCAN against r²SCAN+rVV10": {"on_each_member's_sign": {"agree": 2, "disagree": 0}, "on_each_pair's_order": {"agree": 1, "disagree": 0}, "mean_difference": 0.5, "mean_absolute_difference_as_percent_of_the_mean_size": 32.1, "mean_absolute_difference_in_changes_between_members_as_percent_of_their_mean_size": 4.8}, "rev-vdW-DF2 against r²SCAN+rVV10": {"on_each_member's_sign": {"agree": 2, "disagree": 0}, "on_each_pair's_order": {"agree": 1, "disagree": 0}, "mean_difference": 0.19, "mean_absolute_difference_as_percent_of_the_mean_size": 12.2, "mean_absolute_difference_in_changes_between_members_as_percent_of_their_mean_size": 4.8}, "PBE0-D3(BJ) against r²SCAN+rVV10": {"on_each_member's_sign": {"agree": 2, "disagree": 0}, "on_each_pair's_order": {"agree": 1, "disagree": 0}, "mean_difference": 0.14, "mean_absolute_difference_as_percent_of_the_mean_size": 9.0, "mean_absolute_difference_in_changes_between_members_as_percent_of_their_mean_size": 19.0}}}, {"quantity": "a typical energy of reaction, in eV", "methods_and_checks": ["Plane-wave PAW DFT in VASP 6.6.1, at Γ, in periodic amorphous cells with no surface, which a learned potential quenched or annealed and DFT relaxed. The learned potential PET-MAD searched the bonds, and r²SCAN+rVV10 repeated a few. The other methods are single points at its structures. A molecule H–Y splits across a bond M–X, to give M–Y and X–H. It reacts, with no second one to help it, and energies have no zero-point term. A top is a path's highest saddle, and its barrier counts from the lowest minimum found before it, inside the film. A lowest value is among the few bonds that DFT repeated, and a typical one is a mean over about three near the potential's median. Energies over the free gas include the strain of making room in a cell of fixed volume, which a surface would spare, and which can outweigh the bonds' own energies in a dense film or for a large molecule. At a metal, Y usually ends among several cations, of which M is only one and needn't be the nearest, so a film's different bonds can give much the same products. In a silicate X may have no second Si, so that the reaction there cuts no bridge between two Si. These reactions missed our thin check against measurements: the lowest energies of reaction were about 1.1 eV (530%) too low, the measured ones lay between our lowest and typical ones, and one of three orders was wrong. In small molecules all four functionals put such tops about 0.2 eV (15%) under CCSD(T)'s, so their agreement doesn't bound the error. A typical value is also unsure by about 0.2 eV (11 to 27%), from the choice of bonds. In films with a metal, a harder search moved values by up to 0.4 eV (about half their size), and a large molecule's typical ones by far more."], "members": [{"member": "Hf–O", "note": "It's over 3 bonds. M and X stay bonded at 3 of them.", "r²SCAN+rVV10": 0.61, "r²SCAN": 1.12, "rev-vdW-DF2": 0.83, "PBE0-D3(BJ)": 0.79}, {"member": "Si–O", "note": "It's over 3 bonds. M and X stay bonded at 1 of them.", "r²SCAN+rVV10": 0.73, "r²SCAN": 1.22, "rev-vdW-DF2": 0.96, "PBE0-D3(BJ)": 0.8}], "agreement": {"margin": 0.1, "all methods": {"on_each_member's_sign": {"agree": 2, "disagree": 0}, "on_each_pair's_order": {"agree": 0, "disagree": 0, "too_close_to_tell": 1}}, "r²SCAN against r²SCAN+rVV10": {"on_each_member's_sign": {"agree": 2, "disagree": 0}, "on_each_pair's_order": {"agree": 0, "disagree": 0, "too_close_to_tell": 1}, "mean_difference": 0.5, "mean_absolute_difference_as_percent_of_the_mean_size": 74.6, "mean_absolute_difference_in_changes_between_members_as_percent_of_their_mean_size": 16.7}, "rev-vdW-DF2 against r²SCAN+rVV10": {"on_each_member's_sign": {"agree": 2, "disagree": 0}, "on_each_pair's_order": {"agree": 1, "disagree": 0}, "mean_difference": 0.225, "mean_absolute_difference_as_percent_of_the_mean_size": 33.6, "mean_absolute_difference_in_changes_between_members_as_percent_of_their_mean_size": 8.3}, "PBE0-D3(BJ) against r²SCAN+rVV10": {"on_each_member's_sign": {"agree": 2, "disagree": 0}, "on_each_pair's_order": {"agree": 0, "disagree": 0, "too_close_to_tell": 1}, "mean_difference": 0.125, "mean_absolute_difference_as_percent_of_the_mean_size": 18.7, "mean_absolute_difference_in_changes_between_members_as_percent_of_their_mean_size": 91.7}}}]}